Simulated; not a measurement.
{"formula": "C15H14N2O2", "space_group": "P-1", "property": "spin–orbit splittings at the band edges", "method": {"name": "r²SCAN with spin–orbit coupling", "program": "dft", "known_error": "In our tests on 11 semiconductors with no atom heavier than tellurium, r²SCAN's split-off energies were typically 5% under the measured ones (in Carrier and Wei, arXiv:cond-mat/0403409), while its gaps are usually too narrow, and its spin splittings have had only one test against measurement (Sakano et al., arXiv:1205.3005)."}, "notes": ["The bands, and so the gap, were made self-consistent with spin–orbit coupling, with no atom moved.", "The crystal has an inversion, which with time reversal keeps every level twofold, so no band's spins are split.", "Coordinates of k are in the reciprocal axes of the conventional cell.", "The remaining notes are on the crystal's structure and ground state.", "In a crystal of molecules, the gap in r²SCAN+rVV10 was typically 35 to 45% narrower than by G₀W₀ in our tests."], "values": {"r²SCAN_gap_without_the_coupling_eV": 3.59, "r²SCAN_gap_with_the_coupling_eV": 3.59, "valence_top_at": "zone-boundary point k = (0.5, 0, 0)", "conduction_bottom_at": "near k = (0.06, 0.19, 0.15)", "valence_spin_splitting_meV": 0, "valence_spin_splitting_coefficient_α_eV_Å": 0, "conduction_spin_splitting_meV": 0, "conduction_spin_splitting_coefficient_α_eV_Å": 0}, "structure": {"cell": {"a": 7.698, "b": 8.376, "c": 10.456, "alpha": 70.55, "beta": 83.23, "gamma": 73.96}, "sites": [["C", "2i", 0.0258, 0.2154, 0.3583], ["C", "2i", 0.0422, 0.2951, 0.0726], ["C", "2i", 0.0453, 0.2008, 0.7492], ["C", "2i", 0.11, 0.3445, 0.6733], ["C", "2i", 0.1188, 0.6624, 0.8575], ["C", "2i", 0.1284, 0.6994, 0.7169], ["C", "2i", 0.1537, 0.0616, 0.8445], ["C", "2i", 0.1898, 0.172, 0.2895], ["C", "2i", 0.197, 0.212, 0.1491], ["C", "2i", 0.2856, 0.3478, 0.6911], ["C", "2i", 0.3225, 0.6367, 0.675], ["C", "2i", 0.3286, 0.0653, 0.8619], ["C", "2i", 0.3962, 0.207, 0.7846], ["C", "2i", 0.402, 0.7844, 0.5829], ["C", "2i", 0.4181, 0.5599, 0.8124], ["H", "2i", 0.0197, 0.1846, 0.4678], ["H", "2i", 0.0475, 0.3242, 0.9635], ["H", "2i", 0.0242, 0.4532, 0.6009], ["H", "2i", 0.0913, 0.8007, 0.2656], ["H", "2i", 0.1015, 0.9516, 0.9053], ["H", "2i", 0.313, 0.1079, 0.3453], ["H", "2i", 0.3254, 0.1787, 0.0972], ["H", "2i", 0.3236, 0.5507, 1.0106], ["H", "2i", 0.3337, 0.8392, 0.4865], ["H", "2i", 0.3904, 0.5595, 0.4227], ["H", "2i", 0.4125, 0.9564, 0.9364], ["H", "2i", 0.3798, 0.8873, 0.6298], ["H", "2i", 0.4533, 0.2647, 0.4343], ["H", "2i", 0.4664, 0.7905, 0.2041], ["O", "2i", 0.2803, 0.5661, 0.4819], ["O", "2i", 0.4192, 0.5068, 0.1729], ["N", "2i", 0.2916, 0.5827, 0.9107], ["N", "2i", 0.3597, 0.493, 0.6131]], "relaxed_in": "r²SCAN+rVV10", "starting_structure": "a measured one from the Crystallography Open Database"}, "ground_state": {"method": "r²SCAN+rVV10", "program": "dft", "energy_above_hull_meV_per_atom": 228, "magnetic_order": "none"}, "notes_on_the_results": {"notes": ["Without the coupling, the valence edge at the zone-boundary point k = (0.5, 0, 0) has three levels within 185 meV. With it, the second pair of levels there lies 156 meV lower than the first, and the third 185 meV lower. The closest fit to one threefold level has a split-off energy of under 1 meV. That doesn't count as a value, since unrelated levels can fit so small an energy by chance.", "Without the coupling, the conduction edge isn't a threefold level that lies clear of the other bands, so it gets no split-off energy.", "The remaining notes are on the crystal's structure and ground state.", "Its volume ends 8% smaller than in the measured structure from which it began. The calculation leaves out thermal and zero-point expansion."]}, "run_times": {"this_property": ["r²SCAN single point, 2 runs (66 atoms): 14 s (75 k-points) and 19 s (18 k-points) on 16 vCPUs.", "r²SCAN single point with band energies, 3 runs (66 atoms, 18 k-points): from 23 s (bands at 37 k-points) to 53 s (bands at 94 k-points) on 16 vCPUs (Intel Xeon), summing to 99 s.", "r²SCAN+SOC single point with band energies (66 atoms, 18 k-points, with a search for the band edges over many further k-points): 37 s on 16 vCPUs (Intel Xeon).", "Together these used 45 vCPU-minutes."]}}